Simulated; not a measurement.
{"formula": "MnSbO2(PO4)", "space_group": "Pbcn", "property": "magnetic ground state among collinear orders", "method": {"name": "r²SCAN+U (U = 1.7 eV on Mn)", "program": "dft", "known_error": "On oxides and halides with a U in our tests, it told rightly whether a magnet has a net moment or is an antiferromagnet in 158 of 184, missed measured ordered moments by 0.3 μB on average, and gave an order to 10 of 11 that really have none. Its competing phases and elements may have used any of our builds. Put on one zero, their energies agreed within 0.13 meV per atom in nine of ten, but about one magnetic run in fifty ended in another state."}, "notes": ["The moments are spins alone, and a site's is that within a sphere whose radius is about 0.4 of its atom's shortest bond.", "The values with spin–orbit coupling rest on a further run, with no atom moved and the spins started along c. All the others leave it out.", "In our tests on oxides of divalent Mn or Ni, the gap in r²SCAN with a U was mostly too narrow, by up to 1.8 eV."], "caution": "Some of these results are doubtful; see the notes after them.", "values": {"magnetic_order": "antiferromagnetic", "kind_of_order_is_decided_in_this_method": true, "net_moment_μB_per_formula_unit": 0.0, "site_moments_μB": {"Mn": [4.28, -4.28]}, "with_spin_orbit": {"sizes_of_spin_moments_μB": {"Mn": 4.28}}, "without_it_on_the_same_k_points": {"sizes_of_spin_moments_μB": {"Mn": 4.28}}, "list_of_orders": [{"order": "the ground state's order (spins opposed in none of the Mn–Mn pairs at 3.34 Å, all at 4.81 Å and half at 7.16 Å)", "energy_meV_per_magnetic_atom": -1.4}, {"order": "spins opposed in half of the Mn–Mn pairs at 3.34 Å, none at 4.81 Å and half at 7.16 Å", "energy_meV_per_magnetic_atom": -1.2}, {"order": "spins opposed in half of the Mn–Mn pairs at 3.34 Å, all at 4.81 Å and half at 7.16 Å", "energy_meV_per_magnetic_atom": -0.6}, {"order": "spins opposed in all of the Mn–Mn pairs at 3.34 Å, all at 4.81 Å and half at 7.16 Å", "energy_meV_per_magnetic_atom": -0.4}, {"order": "parallel spins", "energy_meV_per_magnetic_atom": 0}]}, "structure": {"cell": {"a": 4.805, "b": 17.529, "c": 4.588}, "sites": [["Mn", "4c", 0, 0.0691, 0.25], ["Sb", "4c", 0, 0.7198, 0.25], ["P", "4c", 0, 0.4171, 0.25], ["O", "8d", 0.1487, 0.3686, 0.003], ["O", "8d", 0.1684, 0.2061, 0.0123], ["O", "8d", 0.2375, 0.4609, 0.3909]], "relaxed_in": "r²SCAN+U (U = 1.7 eV on Mn)", "starting_structure": "a calculated one from the Open Quantum Materials Database"}, "ground_state": {"method": "r²SCAN+U", "program": "dft", "energy_above_hull_meV_per_atom": 49}, "notes_on_the_results": {"notes": ["By their coarse meshes of k-points, the list's energies can be several meV off.", "Spins are parallel out to 4.59 Å, and opposed in all of the Mn–Mn pairs at 4.81 Å and in all at 5.85 Å. The spins form (100) layers 2.4 Å apart, two up and two down.", "This is the lowest state found from nine collinear starts. The list's distances and energies, per Mn, are from rougher runs with fewer k-points, on the structure relaxed from parallel spins. With the full k-points, and relaxed only where that promised a gain, this state lies 1.4 meV per Mn below parallel spins. Relaxing this order promised next to no gain, so its structure is the one to which the parallel start relaxed. The list leaves out further states, from −0.1 up."]}}